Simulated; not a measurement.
{"formula": "Na2SnGeP2", "space_group": "P3m1", "property": "refractive index and optical absorption", "method": {"name": "r²SCAN+rVV10 by independent particles, moved to HSE06's gap, without excitons, local fields, phonons or spin–orbit coupling", "program": "dft", "known_error": "In our tests on 54 crystals with direct gaps over 1.2 eV, it missed the refractive index measured below the gap by 3% on average, while Abbe numbers were about a quarter too high, and absorption near the edge was often only half the measured."}, "notes": ["Local fields would lower the index and the absorption most for light polarised perpendicular to its layers. In our tests on four layered semiconductors, that index less the one within the layers was 0.2 to 0.6 too high, so a large birefringence may be half the real one, and a small one many times too small or of the wrong sign.", "The onsets share the error of HSE06's gap. In our tests on 150 semiconductors to which it gave 1 to 4 eV, HSE06 missed the measured gap by 0.3 eV on average, and was up to about 1 eV too narrow in ionic ones."], "caution": "Some of these results are doubtful; see the notes after them.", "values": {"refractive_index_at_long_wavelengths": 3.05, "electronic_permittivity": 9.32, "refractive_index_at_589_nm": 3.66, "refractive_index_at_589_nm_by_polarisation": {"across c": 3.82, "along c": 3.35}, "birefringence_at_long_wavelengths": 0.373, "birefringence_at_589_nm": 0.467, "abbe_number": null, "onset_of_direct_absorption_at_1_per_μm_eV": 1.91, "onset_above_band_gap_eV": 0.88, "onset_of_direct_absorption_at_10_per_μm_eV": 2.52, "direct_absorption_at_589_nm_per_μm": 3.8, "efficiency_of_an_ideal_solar_cell_0.5_μm_thick_by_direct_absorption_percent": 12.8}, "structure": {"cell": {"a": 3.763, "c": 11.351}, "sites": [["Na", "1a", 0, 0, 0], ["Na", "1b", "1/3", "2/3", 0.4814], ["Sn", "1c", "2/3", "1/3", 0.7081], ["Ge", "1c", "2/3", "1/3", 0.2032], ["P", "1a", 0, 0, 0.3042], ["P", "1b", "1/3", "2/3", 0.8265]], "relaxed_in": "r²SCAN+rVV10", "starting_structure": "a calculated one from the Open Quantum Materials Database"}, "ground_state": {"method": "r²SCAN+rVV10", "program": "dft", "energy_above_hull_meV_per_atom": 20, "magnetic_order": "none"}, "notes_on_the_results": {"notes": ["Every transition is moved up by 0.29 eV, which makes the least direct gap 1.57 eV, as in HSE06. The band gap in HSE06 is 1.03 eV, and without phonons nothing is absorbed between the two.", "The transition across r²SCAN+rVV10's least direct gap, at Γ, is allowed: its Kane energy 2|p|²/m is 1.21 eV, as a mean over polarisations (0.00 across c and 3.6 along c).", "Direct absorption that is under 1 per μm, but can still matter in a thick piece, begins at the least direct gap of 1.57 eV.", "Some polarisation reaches 1 per μm at 1.68 eV, and at 1.98 eV all of them do, a spread of 0.30 eV. By axis, it is first reached at 1.98 eV across c and 1.68 eV along c.", "Up to 9 eV, the mean ε₂, smoothed by 0.1 eV, has peaks of 21 at 3.8 eV and 13 at 4.8 eV.", "Light of 589 nm lies above the direct gap, so the index there is the real part of a complex one, which we haven't tested and which can change fast with the wavelength. The mean index rises by 0.5113 from 656 to 486 nm, for an Abbe number of 5.2, which doesn't count, since the crystal absorbs at or near those wavelengths.", "Sunlight (AM1.5G) offers 46.5 mA/cm² above the band gap of 1.03 eV, of which a film 500 nm thick on a mirror, with no reflection at its front, absorbs 19.3 by direct transitions. With only the radiative loss of a perfect absorber with that gap, a film's efficiency would be 12.8%. With so indirect a gap a real film also absorbs with a phonon's help, as silicon does, and could be far more efficient.", "The remaining notes are on the crystal's structure and ground state.", "At its size, the gap in r²SCAN+rVV10 is typically 20 to 40% too narrow, by our tests, and can be under half the real one."]}, "run_times": {"this_property": ["HSE06 single point with band energies (6 atoms, 144 k-points, bands at 6 k-points): 23 s on 16 vCPUs (Intel Xeon).", "r²SCAN+rVV10 single point with independent-particle optics (6 atoms, 225 k-points, 55 bands, k·p interpolation between the k-points): 32 s on 4 vCPUs (Intel Xeon).", "r²SCAN+rVV10 single point with independent-particle optics (6 atoms, 225 k-points, 1 k-point for the optics, 10 empty bands): 23 s on 4 vCPUs (Intel Xeon).", "Together these used 9.8 vCPU-minutes."]}}